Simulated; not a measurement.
{"formula": "Ba2ScPt4Sn3", "space_group": "P-4m2", "property": "Bader charges", "method": {"name": "r²SCAN, with Bader's analysis of the density", "program": "our DFT code", "known_error": "In our tests on over 100 crystals, our DFT code's and VASP's mean charges of an element differed by 0.01 e in the median, and by about 0.3 e at most, in perchlorates, where our DFT code's match a calculation with all the electrons."}, "notes": ["Sites are numbered by element in the order of the structure's list, and are given only where an element's atoms differ by 0.05 e or more.", "A Bader charge is not an oxidation state: in a salt it's usually smaller, and in an alloy it also counts how the atoms share the space.", "Our own script averages the atoms' charges, and gives any maximum of the density on a bond between two like atoms of a non-metal or metalloid to those atoms.", "Electrons between the atoms, as in an electride, count as an atom's unless the density has a maximum there.", "The values leave out spin–orbit coupling."], "structure": {"cell": {"a": 4.682, "c": 11.022}, "sites": [["Ba", "2g", 0, 0.5, 0.2591], ["Sc", "1a", 0, 0, 0], ["Pt", "1c", 0.5, 0.5, 0.5], ["Pt", "1d", 0, 0, 0.5], ["Pt", "2g", 0, 0.5, 0.8687], ["Sn", "1b", 0.5, 0.5, 0], ["Sn", "2g", 0, 0.5, 0.6214]], "relaxed_in": "r²SCAN", "starting_structure": "a calculated one from the Alexandria database"}, "values": {"mean_charges_e": {"Ba": 1.28, "Sc": 1.56, "Pt": -1.34, "Sn": 0.41}, "charges_of_unlike_sites_e": {"Pt1": -1.01, "Pt2": -1.02, "Pt3": -1.66, "Sn1": 0.2, "Sn2": 0.52}, "mean_basin_volumes_Å3": {"Ba": 25.6, "Sc": 12.7, "Pt": 28.2, "Sn": 21.7}}, "ground_state": {"method": "r²SCAN", "program": "our DFT code", "energy_above_hull_meV_per_atom": 79, "magnetic_order": "none"}, "run_times": {"this_property": ["Our DFT code, r²SCAN single point with Bader charges (10 atoms, 384 k-points): 86 s on 4 vCPUs (Intel Xeon)."]}}